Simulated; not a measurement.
{"formula": "V3O4F2", "space_group": "Pmn2_1", "property": "band gap and magnetic moments under pressure", "method": {"name": "r²SCAN+U (U = 1 eV on V), from cells of slightly less and more volume with the shape and atoms relaxed, at 0 K", "program": "dft", "known_error": "In our tests of r²SCAN on nine mostly stiff crystals without moments, the gap's dE/d ln V was on average 1.0 eV from the measured one and its dE/dP 7 meV per GPa, though a soft crystal's error per GPa can be many times that, and those tests say nothing of a magnet's slopes."}, "notes": ["The remaining notes are on the crystal's structure and ground state.", "In our tests on oxides, the gap in r²SCAN with a U missed measured ones by 0.5 eV on average, and was about as often too wide as too narrow.", "r²SCAN+U can choose the wrong magnetic order, or give one to a crystal that really has none."], "values": {"gap_slope_with_pressure_meV_per_GPa": -9.0, "gap_slope_with_log_volume_eV": 1.71, "least_direct_gap_slope_with_log_volume_eV": 1.62, "log_moment_slope_with_log_volume": 0.2, "hydrostatic_bulk_modulus_GPa": 190}, "structure": {"cell": {"a": 3.017, "b": 4.606, "c": 13.656}, "sites": [["V", "2a", 0, 0.1911, 0], ["V", "2a", 0, 0.2548, 0.3271], ["V", "2a", 0, 0.3034, 0.6513], ["O", "2a", 0, 0.5235, 0.0913], ["O", "2a", 0, 0.5521, 0.7566], ["O", "2a", 0, 0.9292, 0.8926], ["O", "2a", 0, 0.9911, 0.5653], ["F", "2a", 0, 0.5828, 0.4273], ["F", "2a", 0, 0.9253, 0.2254]], "relaxed_in": "r²SCAN+U (U = 1 eV on V)", "starting_structure": "a calculated one from the Materials Project"}, "ground_state": {"method": "r²SCAN+U", "program": "dft", "energy_above_hull_meV_per_atom": 16, "band_gap_eV": 0.24, "magnetic_order": "ferromagnetic"}, "notes_on_the_results": {"notes": ["With 1% less and more volume (steps of 0.01 in ln V), and the shape and atoms relaxed, in the same magnetic order, the pressure changes by +1.94 and −1.85 GPa, which is a bulk modulus of 190 GPa. Each 1% of volume changes a by 0.26%, b by 0.33% and c by 0.41%.", "The r²SCAN+U gap changes by −17 meV when squeezed and by +17 meV when stretched, so dE/d ln V is 1.71 eV and dE/dP is −9.0 meV per GPa.", "The least direct gap changes by −16 meV when squeezed and by +16 meV when stretched, so its dE/d ln V is 1.62 eV and its dE/dP is −8.6 meV per GPa.", "The integral of the spin density's size, which is 0.63 μB per atom, changes by −0.20% when squeezed and by +0.20% when stretched, so d ln m/d ln V is 0.20. The net moment doesn't change.", "The remaining notes are on the crystal's structure and ground state.", "Another structure of this formula, one from the Materials Project in space group Pmn2_1 too but with its atoms arranged differently, lies 15 meV per atom below the crystal."]}, "run_times": {"this_property": ["r²SCAN+U relaxation in a fixed cell, 6 runs (18 atoms, 192 k-points, spin-polarised): from 29 s (1 step) to 1.7 min (7 steps) on 16 vCPUs (AMD EPYC), summing to 6.5 min.", "r²SCAN+U single point with band energies, 3 runs (18 atoms, 192 k-points, bands at 154 k-points, spin-polarised): 42 to 47 s each on 16 vCPUs (AMD EPYC), summing to 2.2 min.", "Together these used 2.3 vCPU-hours."]}}